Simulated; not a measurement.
{"formula": "V4AlSn", "space_group": "Cmmm", "property": "orbital make-up of the electronic states", "method": {"name": "r²SCAN, with Löwdin's projections of the states", "program": "our DFT code", "known_error": "In our tests on 61 crystals, our DFT code and VASP agreed within 0.05 eV on a centre and 1 point on a share nine times in ten, but another choice of orbitals often changes a share by 10 to 60% of itself, and typically moves a centre by 0.1 eV, or by 0.3 for an early metal's d and 0.7 for a metal's p."}, "notes": ["Our DFT code projects the states on free atoms' orbitals, made orthogonal by Löwdin's method, and our own script averages over energy, so counts and shares are approximate.", "A shell's centre is the mean energy of the middle 80% of its filled states, over all its element's atoms, and its marks are the means around their 10% and 90% points. Its count includes its share of the bonds, so a formally empty shell has one too.", "Energies are from the Fermi level, and states are counted down to −17 eV. A shell may have gaps between its marks, so its centre is a mean and needn't be a level. Weight in a distant band can pull a mark far out, and the centre too.", "Densities of states are of both spins, and are converged to about 5%, except beside narrow peaks and in dips. Those at the Fermi level are averaged over about 0.1 eV, so beside a steep edge they take in its tail.", "The rest of the states lies in shells that aren't named, such as most elements' outer s, or in no orbital, as between the atoms. Most metals' empty p shells aren't projected on, so their neighbours' counts and shares take in part of that weight.", "These states are calculated without spin–orbit coupling, which would split Sn 5p.", "The remaining notes are on the crystal's structure and ground state.", "r²SCAN can give a metal moments that are too large, or that the real one lacks, and can choose the wrong order."], "values": {"filled_shells": {"V 3d": {"electrons_per_atom": 4.0, "centre_eV": -1.27, "lower_mark_eV": -3.2, "upper_mark_eV": -0.3}, "Al 3p": {"electrons_per_atom": 2.4, "centre_eV": -2.81, "lower_mark_eV": -6.8, "upper_mark_eV": -0.8}, "Sn 5s": {"electrons_per_atom": 1.3, "centre_eV": -8.29, "lower_mark_eV": -9.5, "upper_mark_eV": -4.3}, "Sn 5p": {"electrons_per_atom": 3.0, "centre_eV": -3.45, "lower_mark_eV": -6.0, "upper_mark_eV": -1.2}}, "states_at_the_fermi_level_per_eV_per_atom": 0.82, "mean_states_per_eV_per_atom_in_ranges_from_the_fermi_level": {"−1.5 to 0 eV": 1.39, "−0.3 to 0 eV": 1.04, "0 to 0.3 eV": 0.54, "0 to 1.5 eV": 0.53}, "shares_at_the_fermi_level_percent": {"V 3d": 90, "Al 3p": 2, "Sn 5p": 1, "the rest": 6}, "states_at_the_fermi_level_per_eV_per_atom_of_its_element": {"V 3d": 1.11, "Al 3p": 0.086, "Sn 5s": 0.021, "Sn 5p": 0.061}}, "structure": {"cell": {"a": 4.575, "b": 8.813, "c": 4.556}, "sites": [["V", "4i", 0, 0.3157, 0], ["V", "4j", 0, 0.178, 0.5], ["Al", "2a", 0, 0, 0], ["Sn", "2c", 0.5, 0, 0.5]], "relaxed_in": "r²SCAN", "starting_structure": "a calculated one from the Alexandria database"}, "ground_state": {"method": "r²SCAN", "program": "our DFT code", "energy_above_hull_meV_per_atom": 38, "magnetic_order": "antiferromagnetic"}, "notes_on_the_results": {"notes": ["Within 1.5 eV of the Fermi level the density of states, per eV and atom and averaged over about 0.1 eV, is highest (2.08) at −0.90 eV. It stays above half of that from −1.48 to −0.18 eV. Unaveraged, it is under 0.002, as in a gap or a very light band, from about +0.33 to +0.58 eV."]}, "run_times": {"this_property": ["Our DFT code, r²SCAN single point with density of states (6 atoms, 648 k-points, 3,840-point k-mesh for the density of states, spin-polarised): 68 s on 16 vCPUs (AMD EPYC)."]}}